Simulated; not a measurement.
{"defect": "interstitial O", "place": "1.9 Å into the Ge from interface 2, Ge(001) under GeO₂", "stack": "GeO₂ on Ge(001)", "series": ["interstitial O in a stack of GeO₂ on Ge(001), by its depth at interface 2, Ge(001) under GeO₂"], "model": "The clean cell has 193 atoms and is 11.4 × 11.4 Å in the plane. It repeats 18 Å of Ge and 11 Å of amorphous GeO₂, with no vacuum. In the plane the Ge has r²SCAN's lattice constant (a = 5.677 Å). The film is one small, fully bonded network of about 3.6 g/cm³, which stands in for the glass. The channel's atoms with one, two and three bonds to O number 4, 4 and 0 at interface 1, and 1, 4 and 3 at interface 2. The cell is one of 48 networks that were annealed by switching bonds under a model of springs, with six H atoms on chosen sorts of site. The learned potential PET-MAD relaxed the lowest, and r²SCAN chose among eight for a low energy, a clean gap, a small field in the channel and a usual density. The cell was aged until 47 anneals and pushes with PET-MAD proposed nothing that r²SCAN put 0.01 eV lower. r²SCAN then relaxed its atoms and its period. A real interface has many local structures, and this is only one.", "method": "Plane-wave PAW DFT in our DFT code, with waves that fade out about a cutoff of 510 eV and end at 561, the one k-point (¼, ¼, ¼) and 0.01 eV of Gaussian smearing. The meta-GGA r²SCAN and the screened hybrid HSE06 each relaxed all the atoms, at a fixed lattice. The learned potential PET-MAD, which knows no charge, relaxed 78 starts near this site and proposed 30 forms. Rough neutral single points, and then the relaxed states' orbitals, suggested which charges could be stable with the Fermi level between about -1.6 and 2.0 eV on HSE06's scale below. No charge past ±4 was tried, nor past ±2 in a cell that differs from the clean one only by an O atom or an added H. r²SCAN relaxed the likeliest forms, and some that were built by rule, with the charge +1, 0, −1 or −2. In each charge that it held, it also relaxed any new form among the lowest two that another learned potential found from those forms and 32 or more distortions. That search had two rounds, whose starts and forms are counted together, repeats included. The second had more and other distortions, and handed up to twice as many forms to r²SCAN. HSE06 relaxed the lowest of them and further starts, with the charge +1, 0, −1 or −2. Each charge's lowest state was then solved again, in every functional, with a free spin and a search for lower electronic states. A charge counts only if it stays at the defect. Its periodic images are removed by this study's own solution of Komsa and Pasquarello's model, with a Gaussian charge and a fitted dipole between layers of calculated permittivity, lined up at the far atoms. As a check, HSE06 relaxed each state again in a cell of twice the area, without that search. A layer's band edges are calculated apart, in the same functional on a k-mesh, and lined up by the potential at its inner atoms. They are the bulk material's, and lack a thin layer's confinement, though a monolayer's are those of the lone sheet. A crystal's have r²SCAN's shift from spin–orbit coupling, which nothing else has, and a glass's lie in the tails of its bands. No energy has vibrations or temperature.", "known_errors": "Against 10 measured levels of dangling bonds at Si and SiC under SiO₂, HSE06 was 0.58 eV off on average (28% of the gap). That failed our check, as it did no better between like cases than predicting no change. On Si its +1/0 levels were on average 0.31 eV too low (28%), and its 0/−1 levels 0.13 eV too high (12%). On SiC those of a C adatom over a second-layer C, which may not be the measured centre, were 2.01 eV too high (62%). Against 46 measured levels of main-group defects in bulk crystals, placed in the middle of such stacks' channels, HSE06 gave a value for 43, and was 0.13 eV off on average (7% of the gap). That missed our marks, but beat predicting no change between like cases. Against 24 measured levels of transition metals placed likewise, HSE06 was 0.18 eV off on average (13% of the gap). That passed our check. Against 9 measured levels in insulators, which are less surely assigned, HSE06 gave a value for 7, and was 0.54 eV off on average (8% of the insulator's calculated gap), mostly too low. That missed our marks, but beat predicting no change between like cases. Against 36 measured valence offsets at insulators, HSE06 was 0.73 eV off on average (36% of their size), mostly too low. That missed our marks, but beat predicting no change between like cases. HSE06's isotropic hyperfine couplings were a median of 22% from 9 measured ones. That missed our marks, but beat predicting no change between like cases. This stack's HSE06 barrier for holes from Ge into amorphous GeO₂, as a mean over its interfaces, is 0.64 eV (16%) under the median of 3 laboratories' measurements, which span 0.9 eV. A 4×4 k-mesh moved r²SCAN's formation energies of seven defects by up to 0.03 eV (about 1%) in a stack on Si that is 12 Å wide, and a Si vacancy's by 0.18 eV (about 5%) in one of 11 Å. The search for forms had one round unless the method says two, and it can miss a lower one, above all in a glass. After one round, a harder search put some charge over 0.1 eV lower in r²SCAN in 18 of 70 random defects, by 0.55 eV on average (19% of those formation energies) and up to 1.3. After two, a third round did so in 8 of 50 others, by 0.47 eV on average (23% of those formation energies) and up to 1.0. A state with fewer than two unpaired electrons had our DFT code's light search for lower electronic states, and its standard one lowered none of 180 such states. In 139 defects, VASP's r²SCAN levels on the same structures differed by 0.02 eV on average (0.8% of the first layer's HSE06 gap).", "notes": ["In HSE06's charge −2 the defect's rebonding has left Ge18 short of a bond, about 5 Å away and 4.0 Å into the Ge from interface 2, Ge(001) under GeO₂. A carrier on such an atom counts as staying at the defect, but the place given and the model of the images don't follow it there. ", "A cell of twice the area moves HSE06's energy of charge 0 by +0.17 eV, so the values aren't converged to better than that.", "At a level outside the gap of Ge, one of the two charges would in time give its carrier to those bands. It stays at the defect here, since this thin cell's gap is wider or its own atoms hold it."], "conventions": "Edges, levels and orbitals count from each functional's own valence edge of Ge, where that layer comes nearest to the defect. A formation energy has the Fermi level there, and exchanges atoms with O₂ molecules. Atoms keep their numbers in the clean stack. The near atoms' places count from the defect's centre, with z across the layers. Each is at its periodic image nearest that, so a bond may cross the cell's edge. An IAO charge is an atom's charge in our DFT code's intrinsic atomic orbitals. A distortion includes any shift of whole layers against each other, which so small a cell can exaggerate.", "band_edges_eV": {"HSE06": {"Ge": {"valence": 0.0, "conduction": 0.67}, "amorphous GeO₂": {"valence": -3.18, "conduction": 2.01}}, "HISS": {"Ge": {"valence": 0.0, "conduction": 0.93}, "amorphous GeO₂": {"valence": -3.67, "conduction": 2.62}}, "TASK": {"Ge": {"valence": 0.0, "conduction": 0.73}, "amorphous GeO₂": {"valence": -2.78, "conduction": 2.45}}, "r²SCAN": {"Ge": {"valence": 0.0, "conduction": 0.26}, "amorphous GeO₂": {"valence": -2.48, "conduction": 1.46}}, "G₀W₀ from HSE06, in the bulk crystal, on HSE06's scale, with no like correction to the defect's levels": {"known_error": "G₀W₀'s edges aren't shown to be better than the hybrids'.", "Ge": {"valence": -0.51, "conduction": 0.27}}}, "lowest held charges as the Fermi level rises through the gap of Ge": {"HSE06": ["0"], "HISS": ["0"], "TASK": ["0"], "r²SCAN": ["0"]}, "charge_transition_levels": [{"charges": "0/−2", "eV": {"HSE06": 1.4, "HISS": 1.75, "TASK": 1.42, "r²SCAN": 1.14}, "against Ge": {"over the conduction edge": ["HSE06", "HISS", "TASK", "r²SCAN"]}, "in_HSE06": {"both_charges_can_be_the_lowest": true, "mass_weighted_distortion_angstrom_root_u": 12.7, "note": "The two charges differ in their bonds, so the distortion and any relaxation energy include that rebonding, which may have a barrier.", "from the edges of Ge, eV": {"over_valence": 1.4, "under_conduction": -0.73}, "from the edges of amorphous GeO₂, eV": {"over_valence": 4.58, "under_conduction": 0.61}, "eV in a cell of twice the area": 1.36}}], "charge_states": [{"charge": "0", "formation_energy_eV": {"HSE06": -2.22, "HISS": -2.39, "r²SCAN": -2.42}, "in_HSE06": {"net_spin_moment_mu_B": 0, "atoms": [{"atom": "O194", "bonds_angstrom": {"Ge5": 1.755, "Ge13": 1.788}, "bond_angles_degrees": [128.3], "iao_charge": -0.84}, {"atom": "Ge5", "bonds_angstrom": {"O194": 1.755, "O160": 1.758, "O154": 1.771, "Ge14": 2.435}, "bond_angles_degrees": [100.4, 102.7, 103.8, 110.7, 116.0, 120.0], "iao_charge": 1.27, "iao_charge_in_the_clean_stack": 0.93}, {"atom": "Ge13", "bonds_angstrom": {"O194": 1.788, "Ge21": 2.41, "Ge2": 2.427, "Ge18": 2.476}, "bond_angles_degrees": [91.3, 103.6, 104.5, 113.7, 120.1, 124.2], "iao_charge": 0.39, "iao_charge_in_the_clean_stack": -0.15}], "new_bonds_angstrom": {"Ge5–O194": 1.75, "Ge13–O194": 1.79}, "broken_bonds_angstrom": {"Ge5–Ge13": 3.19}, "largest_move_of_a_host_atom_angstrom": {"within 5 Å": 0.51, "beyond": 0.12}, "included_correction_for_periodic_images_eV": 0.0, "near_atoms_angstrom": {"O194": [0.0, 0.0, 0.0], "Ge5": [0.33, -1.48, -0.89], "Ge13": [-1.38, 0.36, 1.08], "O160": [1.22, -0.83, -2.26], "O154": [-1.27, -2.03, -1.4], "Ge100": [1.72, 0.87, -2.34], "Ge21": [0.04, 1.66, 2.54], "Ge14": [1.46, -2.86, 0.76], "Ge2": [-2.97, 1.47, -0.37], "Ge6": [2.94, 1.69, -0.4], "O176": [0.39, 1.93, -2.81], "Ge16": [1.53, 2.95, 1.12], "O184": [-2.21, 2.24, -1.76], "Ge111": [-0.69, 3.09, -2.05], "Ge18": [-2.7, -1.37, 2.26], "Ge22": [2.85, -1.34, 2.19], "Ge30": [1.49, 0.09, 3.71]}}, "change of HSE06's formation energy in a cell of twice the area, eV": 0.17, "higher_forms_without_the_electronic_search": {"HSE06": [{"eV_higher": 0.14, "net_spin_moment_mu_B": 0, "new_bonds_angstrom": {"Ge7–O173": 1.92, "Ge7–O176": 2.04, "Ge7–O194": 1.77, "Ge15–O194": 1.78}, "broken_bonds_angstrom": {"Ge7–Ge15": 3.3, "Ge7–Ge111": 3.14}}], "r²SCAN": [{"eV_higher": 0.08, "net_spin_moment_mu_B": 0, "new_bonds_angstrom": {"Ge7–O173": 1.94, "Ge7–O176": 2.02, "Ge7–O194": 1.78, "Ge15–O194": 1.78}, "broken_bonds_angstrom": {"Ge7–Ge15": 3.29, "Ge7–Ge111": 3.14}}, {"eV_higher": 0.25, "net_spin_moment_mu_B": 0, "new_bonds_angstrom": {"Ge2–O194": 1.76, "Ge13–O194": 1.78}, "broken_bonds_angstrom": {"Ge2–Ge13": 3.22}}]}}, {"charge": "−2", "formation_energy_eV": {"HSE06": 0.58, "HISS": 1.1, "r²SCAN": -0.14}, "in_HSE06": {"net_spin_moment_mu_B": 0, "atoms": [{"atom": "O194", "bonds_angstrom": {"Ge13": 1.873, "Ge111": 2.003, "Ge100": 2.072}, "bond_angles_degrees": [91.2, 128.5, 131.2], "iao_charge": -0.87}, {"atom": "Ge13", "bonds_angstrom": {"O194": 1.873, "Ge5": 2.4, "Ge2": 2.418, "Ge21": 2.43}, "bond_angles_degrees": [84.7, 87.4, 94.4, 117.4, 120.9, 121.6], "iao_charge": 0.22, "iao_charge_in_the_clean_stack": -0.15}, {"atom": "Ge18", "bonds_angstrom": {"Ge29": 2.458, "Ge26": 2.512, "Ge10": 2.515}, "bond_angles_degrees": [101.2, 102.5, 102.6], "iao_charge": -0.15, "iao_charge_in_the_clean_stack": 0.01}], "new_bonds_angstrom": {"Ge13–O194": 1.87, "Ge100–O194": 2.07, "Ge111–O194": 2.0}, "broken_bonds_angstrom": {"Ge13–Ge18": 2.87}, "largest_move_of_a_host_atom_angstrom": {"within 5 Å": 0.7, "beyond": 0.13}, "included_correction_for_periodic_images_eV": 0.2, "near_atoms_angstrom": {"Ge13": [-0.94, 0.58, 0.46], "Ge5": [0.05, -1.3, -0.66], "O194": [-0.01, 1.6, -0.8], "O160": [0.99, -0.66, -2.01], "Ge100": [1.44, 1.07, -2.19], "O154": [-1.4, -2.09, -1.33], "Ge21": [0.12, 1.63, 2.38], "Ge14": [1.39, -2.77, 0.79], "Ge2": [-2.98, 1.48, -0.48], "Ge18": [-2.52, -1.15, 2.12], "Ge6": [3.0, 1.79, -0.44], "Ge16": [1.61, 3.07, 1.08], "Ge111": [-0.71, 3.03, -2.01], "Ge22": [2.87, -1.32, 2.19], "O184": [-2.39, 2.4, -1.86], "O176": [0.44, 2.24, -3.12], "Ge30": [1.49, 0.1, 3.69], "Ge29": [-1.39, -2.64, 3.71], "Ge10": [-4.07, -2.72, 0.91], "Ge26": [-4.14, 0.1, 3.58]}}, "change of HSE06's formation energy in a cell of twice the area, eV": 0.08}], "to_add_to_HSE06's_formation_energies_eV": {"with O from amorphous GeO₂ that is in equilibrium with the element Ge": 2.42}, "charges_tried_and_not_held": {"HSE06": {"+1": "a hole lay in the stack's own filled states, wholly or in part", "−1": "a hole lay in the stack's own filled states, wholly or in part"}, "r²SCAN": {"+1": "a hole lay in the stack's own filled states, wholly or in part", "−1": "a hole lay in the stack's own filled states, wholly or in part"}}, "agreement_of_the_functionals": {"formation_energies_of_one_sign": "1 of 2"}, "run_times": ["r²SCAN relaxation in our DFT code (193 atoms): 119 s on 16 vCPUs (AMD EPYC).", "search of the defect's forms with the learned potential PET-MAD, 2 runs (194 atoms): 275 to 425 s each on 16 vCPUs (AMD EPYC).", "r²SCAN single point with a search for lower states in our DFT code (193 atoms): 159 s on 16 vCPUs (AMD EPYC).", "r²SCAN rough single points on the proposed forms in our DFT code, 6 runs (194 atoms): 145 to 194 s each on 16 vCPUs (AMD EPYC 9755, Intel Xeon 6975P-C).", "r²SCAN relaxation in our DFT code, 13 runs (194 atoms): 12 to 19 s each on one H100.", "relaxations with a learned potential, and not DFT, 4 runs (194 atoms): 6 to 9 s each on one shared H100.", "r²SCAN single point with a search for lower states in our DFT code, 2 runs (194 atoms): 13 s each on one H100.", "HSE06 relaxation in our DFT code (193 atoms): 317 s on 32 vCPUs (AMD EPYC).", "HSE06 single point with a search for lower states in our DFT code (193 atoms): 48 s on one H200.", "HSE06 relaxation in our DFT code, 7 runs (194 to 387 atoms): 18 to 53 s each on one H100.", "HSE06 single point with a search for lower states in our DFT code, 2 runs (194 atoms): 43 s each on one H100.", "HISS single point with a search for lower states in our DFT code, 2 runs (194 atoms): 56 to 57 s each on one H100.", "HISS single point with a search for lower states in our DFT code (193 atoms): 60 s on one H200.", "TASK single point with a search for lower states in our DFT code, 2 runs (194 atoms): 13 to 14 s each on one H100.", "TASK single point with a search for lower states in our DFT code (193 atoms): 150 s on 16 vCPUs (AMD EPYC).", "HSE06 relaxation in our DFT code (386 atoms): 55 s on one H200."]}